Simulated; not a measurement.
{"formula": "CdSe0.257S0.743", "space_group": "F-43m", "property": "random alloy", "of": {"alloy": "CdSe1-xSx", "x": 0.743}, "method": {"name": "r²SCAN+rVV10 on a special quasirandom cell of 70 atoms, at 0 K and without the entropy of mixing; the gap is HSE06's without spin–orbit coupling, self-consistent on one k-point, plus what a dense mesh adds in the end members, and with degenerate band edges averaged", "program": "The DFT code, and icet 4.0 for the arrangement", "known_error": "In our tests on 14 alloys of tetrahedral semiconductors, the gap (with spin–orbit coupling, where that was calculated) was on average 0.2 eV narrower than the measured one (mostly at low temperature); outside the nitrides the bowing was on average 0.1 eV off, and usually too small; and six alloys' interaction parameters lay on average 0.03 eV from those fitted to phase diagrams, usually above."}, "notes": ["The distances are means over each shared site's 4 nearest atoms.", "The formation energy is relative to hcp Cd, orthorhombic S₈ and trigonal Se.", "Our list of phases has no other structure of this formula, so none was compared."], "structure": {"cell": {"a": 5.914}, "sites": [["Cd", "4a", 0, 0, 0], [{"Se": 0.257, "S": 0.743}, "4c", 0.25, 0.25, 0.25]], "relaxed_in": "r²SCAN+rVV10", "starting_structure": "one between the relaxed CdSe and CdS, both begun in the structure of CdSe, which is a calculated one from the Materials Project"}, "values": {"band_gap_eV": 1.94, "band_gap_with_spin_orbit_eV": 1.89, "gap_type": "direct", "valence_top_at": "Γ", "conduction_bottom_at": "Γ", "bowing_at_this_x_eV": 0.22, "bowing_with_spin_orbit_eV": 0.27, "end_members_gaps_in_this_structure_eV": {"CdSe": 1.52, "CdS": 2.14}, "mixing_energy_meV_per_atom": 2.9, "interaction_parameter_eV_per_shared_site": 0.03, "formation_energy_eV_per_atom": -0.766, "density_g_per_cm3": 5.03, "volume_Å3_per_atom": 25.85, "volume_above_vegards_law_percent": -0.1, "mean_nearest_neighbour_distances_Å": {"Cd–Se": 2.63, "Cd–S": 2.54}}, "ground_state": {"method": "r²SCAN+rVV10", "program": "dft", "energy_above_hull_meV_per_atom": 5}, "notes_on_the_results": {"notes": ["The gap with spin–orbit coupling is HSE06's, less the 0.05 eV that the coupling takes from r²SCAN+rVV10's gap in this cell.", "The structure is the supercell's average, in CdSe's symmetry, and the atoms lie up to 0.15 Å from its sites. A learned potential took the relaxation's first steps, and DFT finished it."]}, "run_times": {"this_property": ["r²SCAN+rVV10 single point, 6 runs (2 atoms): from 4 s (9×9×9 k-mesh) to 6 s (280 k-points) on 4 vCPUs, summing to 30 s.", "r²SCAN+rVV10 relaxation, 2 runs (2 atoms, 4 steps): 5 s (7×7×7 k-mesh) and 5 s (6×6×6 k-mesh) on 4 vCPUs.", "r²SCAN+rVV10 relaxation (70 atoms, 2×2×2 k-mesh, 3 steps): 52 s on 16 vCPUs (AMD EPYC).", "r²SCAN+rVV10 single point with band energies, 6 runs (2 atoms): from 4 s to 5 s (both of those: 6×6×6 k-mesh, bands at 45 k-points) on 4 vCPUs, summing to 25 s.", "r²SCAN+rVV10 single point with band energies (70 atoms, 1 k-point, bands at 1 k-point): 19 s on 16 vCPUs (AMD EPYC).", "The learned potential PET-MAD, first guess at the structure, which DFT may not use (2 atoms): 13 s on 4 vCPUs (AMD EPYC).", "The learned potential PET-MAD, relaxations of the shaken end members, with the choice of their supercell (70 atoms): 46 s on 4 vCPUs (AMD EPYC).", "HSE06 single point with band energies, 4 runs (2 atoms, bands at 2 k-points): from 6 s (35 k-points) to 11 s (7×7×7 k-mesh) on 16 vCPUs (AMD EPYC), summing to 34 s.", "icet and the learned potential PET-MAD, search for a special quasirandom structure, and its relaxation to start DFT from (70 atoms): 32 s on 4 vCPUs (AMD EPYC).", "r²SCAN+rVV10+SOC single point with band energies, 2 runs (2 atoms, 35 k-points, bands at 2 k-points): 6 to 7 s each on 4 vCPUs (AMD EPYC).", "r²SCAN+rVV10+SOC single point with band energies (70 atoms, 1 k-point, bands at 1 k-point): 83 s on 16 vCPUs (AMD EPYC).", "HSE06 single point with unfolded bands (70 atoms, 1 k-point, bands at 1 k-point): 13 min on 16 vCPUs (AMD EPYC).", "Together these used 4.4 vCPU-hours.", "Its runs, timed or not, include those on its pure end members."]}}